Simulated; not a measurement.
{"material": "IrSn2", "space_group": "Fm-3m (225)", "method": "Plane-wave PAW DFT in our DFT code, on a perfect, fully ordered crystal, which may really be disordered, or stable only at another pressure or temperature. The main method, r²SCAN, relaxed it at 0 K within its space group, and searched its primitive cell for a lower electronic or magnetic state. Its Fermi surface is in r²SCAN, PBEsol, LAK (the meta-GGA of Lebeda, Aschebrock and Kümmel), HSE06 and r²SCAN with spin–orbit coupling, all from that structure and any moments, with no further search. Spin–orbit coupling is left out unless it's named. The interpolated bands were cut into sheets at a row of energies, for a thermal mean at 295 K, and Chambers's formula was summed over the electrons' semiclassical orbits on them, without magnetic breakdown. Except in any section on phonons, the scattering isn't calculated. Every state is assumed to have either the same mean free path λ or the same relaxation time, whose size then cancels from the weak-field Hall coefficient. In r²SCAN, PBEsol and HSE06 the sheets are the program's coarser ones, since the run with the usual ones failed. The Hall tensors for assumed scattering in r²SCAN, PBEsol and HSE06, at 295 K, and any bands' parts of them, come instead from further runs, in which our own code summed the weak-field limit of Chambers's formula over the sheets' triangles, with no orbits. Those sheets were cut at the usual accuracy, though in r²SCAN, PBEsol and HSE06 without the program's optional refinement.", "definitions": "The Hall tensor R is that of E = (R B) × J, and is negative for electrons. Its mean is a third of its trace. The Hall density is 1/|eR|, from that mean, and counts the carriers only for a single round pocket. ρλ is the resistivity times an equal path, and its mean is that of the mean conductivity. The Hall mobility is the size of the mean R over the mean resistivity, so in an anisotropic metal it mixes directions. It's left out where the anisotropy is extreme, or puts it above the mobility for every choice of axes. The ballistic conductance is per area of the named plane. x lies along a, y in the plane of a and b, and z at right angles to both.", "tests": "Our tests, as shares of a Hall tensor's largest component (or of 0.5e-10 m³/C, if that is more), for assumed scattering: in the main method, finer meshes and sheets moved about 4,000 metals' tensors at 0 K by a median 0.3%, about one in 100 by over 10%, and the worst by 56%. Our own sum over the triangles stands in for the orbits where the usual sheets failed, where ρλ differs over tenfold between directions, or where the tensors at 0 and 295 K lie very far apart. In PBEsol, VASP with BoltzTraP2 repeated 131 cells of up to 8 atoms within a median 2.5% for equal paths and 5% for equal times, though a tenth were over about 20% off, and the worst 73%. The finer settings moved the mean transverse magnetoresistance at 100 T nm by a median 0.3% of itself and up to 20%, where it's over 0.001%. HSE06's k-mesh is twice as coarse as the others', and neither it nor the phonons' meshes were tested.", "lab_check": "Our Hall coefficients missed their lab check, which was fixed beforehand for equal paths. In 15 nonmagnetic compounds at room temperature, two of them silicides and none an aluminide, the main method's differed from the measured ones by a median 59%, with one sign wrong, and 5 of 14 elements' signs were wrong too. For equal times the compounds' differed by 57%, with no sign wrong. With the phonons' own scattering they differed by 39%, with no sign wrong, in the 14 that gave a value. Most of the measurements are of films or were read off figures, and three doubtful ones were left out. Other studies of three of our worst misses, which we looked for only afterwards, differ from those used by up to tenfold and lie nearer to ours, so these figures may overstate our errors up to twofold.", "series": ["The Ir–Sn system: Hall coefficients"], "with_the_phonons'_scattering": {"method": "The linearised Boltzmann equation was solved at 295 K, at each functional's own 0 K lattice and without spin–orbit coupling, with harmonic phonons and their couplings from density-functional perturbation theory. It leaves out thermal expansion, anharmonicity, defects and all other scattering. The mean free path is ρλ over the resistivity, averaged over three axes.", "by_method": {"r²SCAN": {"Hall_coefficient_1e-10_m3_C": 2.75, "resistivity_uohm_cm": 14.8, "mean_free_path_nm": 8.1, "Hall_mobility_cm2_V_s": 19.0, "cell_lengths_A": [6.367, 6.367, 6.367]}, "PBEsol": {"Hall_coefficient_1e-10_m3_C": 3.75, "resistivity_uohm_cm": 15.7, "mean_free_path_nm": 7.32, "Hall_mobility_cm2_V_s": 24.0, "cell_lengths_A": [6.347, 6.347, 6.347]}, "RPBE": {"Hall_coefficient_1e-10_m3_C": 3.81, "resistivity_uohm_cm": 18.5, "mean_free_path_nm": 6.48, "Hall_mobility_cm2_V_s": 21.0, "cell_lengths_A": [6.478, 6.478, 6.478]}}, "the_resistivity's_lab_check": "This method missed its lab check. At room temperature the main method differed from the measured phonon-limited resistivities of 10 compounds by a factor of 1.6 on average (7 too low). Studies of one compound can differ by 70%. It differed from 16 less certain values, most of which include defects' resistance, by a factor of 1.9 on average (15 too low)."}, "Hall_coefficient_at_295_K_for_assumed_scattering_1e-10_m3_C": {"r²SCAN": {"equal_mean_free_paths": 2.9, "equal_relaxation_times": 2.7}, "PBEsol": {"equal_mean_free_paths": 3.98, "equal_relaxation_times": 3.61}, "LAK": {"equal_mean_free_paths": 3.7, "equal_relaxation_times": 3.27}, "HSE06": {"equal_mean_free_paths": 3.17, "equal_relaxation_times": 2.5}, "r²SCAN with spin–orbit coupling": {"equal_mean_free_paths": 2.58, "equal_relaxation_times": 3.62}}, "its_mean_for_equal_paths": {"sign": "All 5 methods with a value have it positive, though they share that assumption.", "range_across_methods_1e-10_m3_C": 1.4, "as_percent_of_their_mean_size": 43.0}, "from_that_mean": {"r²SCAN": {"sign": "as of holes", "Hall_density_1e22_per_cm3": 2.16, "Hall_density_per_atom": 0.464, "Hall_mobility_for_each_nm_of_path_cm2_V_s": 2.41}, "PBEsol": {"sign": "as of holes", "Hall_density_1e22_per_cm3": 1.57, "Hall_density_per_atom": 0.337, "Hall_mobility_for_each_nm_of_path_cm2_V_s": 3.44}, "LAK": {"sign": "as of holes", "Hall_density_1e22_per_cm3": 1.69, "Hall_density_per_atom": 0.363, "Hall_mobility_for_each_nm_of_path_cm2_V_s": 2.94}, "HSE06": {"sign": "as of holes", "Hall_density_1e22_per_cm3": 1.97, "Hall_density_per_atom": 0.423, "Hall_mobility_for_each_nm_of_path_cm2_V_s": 2.59}, "r²SCAN with spin–orbit coupling": {"sign": "as of holes", "Hall_density_1e22_per_cm3": 2.42, "Hall_density_per_atom": 0.52, "Hall_mobility_for_each_nm_of_path_cm2_V_s": 2.01}}, "by_band_in_r²SCAN_for_equal_paths": {"about": "The bands near the Fermi level, upwards in energy, but for those with next to no part. Two that a screw axis sticks together on a face of the zone count as one.", "bands": [{"percent_of_the_conductivity": 0.3, "part_of_the_mean_Hall_coefficient_1e-10_m3_C": 0.21}, {"percent_of_the_conductivity": 42.2, "part_of_the_mean_Hall_coefficient_1e-10_m3_C": 1.28}, {"percent_of_the_conductivity": 57.6, "part_of_the_mean_Hall_coefficient_1e-10_m3_C": 1.4}]}, "magnetoresistance": {"about": "The rise of the resistivity in a field, in % and to no finer than 0.001, for equal paths. It depends only on the field times the path. A mean is over fields and currents along x, y and z. These values have no lab check.", "transverse_mean": {"r²SCAN": {"100 T nm": 1.3, "1000 T nm": 23.0}, "PBEsol": {"100 T nm": 1.5, "1000 T nm": 25.0}, "LAK": {"100 T nm": 1.1, "1000 T nm": 20.0}, "HSE06": {"100 T nm": 1.2, "1000 T nm": 21.0}, "r²SCAN with spin–orbit coupling": {"100 T nm": 0.99, "1000 T nm": 25.0}}, "longitudinal_mean": {"r²SCAN": {"100 T nm": 1.1, "1000 T nm": 20.0}, "PBEsol": {"100 T nm": 1.7, "1000 T nm": 23.0}, "LAK": {"100 T nm": 0.72, "1000 T nm": 14.0}, "HSE06": {"100 T nm": 0.96, "1000 T nm": 18.0}, "r²SCAN with spin–orbit coupling": {"100 T nm": 0.65, "1000 T nm": 16.0}}}, "Fermi_surface": {"r²SCAN": {"rho_lambda_1e-16_ohm_m2": 12.0, "mean_speed_1e5_m_s": 8.8, "ballistic_conductance_1e15_S_m2": {"(001)": 0.626, "(110)": 0.617, "(111)": 0.637}}, "PBEsol": {"rho_lambda_1e-16_ohm_m2": 11.6, "mean_speed_1e5_m_s": 8.2, "ballistic_conductance_1e15_S_m2": {"(001)": 0.646, "(110)": 0.642, "(111)": 0.659}}, "LAK": {"rho_lambda_1e-16_ohm_m2": 12.6, "mean_speed_1e5_m_s": 9.03, "ballistic_conductance_1e15_S_m2": {"(001)": 0.595, "(110)": 0.588, "(111)": 0.612}}, "HSE06": {"rho_lambda_1e-16_ohm_m2": 12.2, "mean_speed_1e5_m_s": 9.95, "ballistic_conductance_1e15_S_m2": {"(001)": 0.613, "(110)": 0.603, "(111)": 0.63}}, "r²SCAN with spin–orbit coupling": {"rho_lambda_1e-16_ohm_m2": 12.8, "mean_speed_1e5_m_s": 7.88, "ballistic_conductance_1e15_S_m2": {"(001)": 0.554, "(110)": 0.584, "(111)": 0.609}}}, "at_0_K": {"Hall_coefficient_1e-10_m3_C": {"r²SCAN": {"equal_mean_free_paths": 2.7, "equal_relaxation_times": 2.54}}, "largest_change_of_a_component_with_finer_meshes_and_sheets_in_r²SCAN": {"equal_mean_free_paths": {"1e-10_m3_C": 0.005, "percent_of_the_largest_component": 0.2}, "equal_relaxation_times": {"1e-10_m3_C": 0.002, "percent_of_the_largest_component": 0.1}}}, "copper_calculated_likewise": {"Hall_coefficient_at_295_K_1e-10_m3_C": {"with_the_phonons'_scattering": {"r²SCAN": -0.399, "PBEsol": -0.389, "RPBE": -0.477}, "equal_mean_free_paths": {"r²SCAN": -0.357, "PBEsol": -0.358, "LAK": -0.35, "HSE06": -0.375}, "equal_relaxation_times": {"r²SCAN": -0.452, "PBEsol": -0.453, "LAK": -0.444, "HSE06": -0.472}}, "transverse_magnetoresistance_at_100_T_nm_percent": {"r²SCAN": 0.027, "PBEsol": 0.027, "LAK": 0.027, "HSE06": 0.028}}, "structure_in_r²SCAN": {"conventional_cell": {"lengths_A": [6.3665, 6.3665, 6.3665], "angles_deg": [90.0, 90.0, 90.0]}, "primitive_vectors_A": [[0.0, 3.1833, 3.1833], [3.1833, 0.0, 3.1833], [3.1833, 3.1833, 0.0]], "fractional_sites": [["Ir", 0.0, 0.0, 0.0], ["Sn", 0.25, 0.25, 0.25], ["Sn", 0.75, 0.75, 0.75]]}, "run_times": ["r²SCAN relaxation of the crystal, with a search for lower electronic states, in our DFT code (3 atoms): 37 s on 32 vCPUs (Intel Xeon).", "r²SCAN Fermi sheets at 295 K, with their orbits in a magnetic field, in our DFT code, in which at least one calculation stopped for want of memory: 44 s on 16 vCPUs (Intel Xeon).", "r²SCAN Fermi sheets at 295 K, with their orbits in a magnetic field, in our DFT code (3 atoms): 95 s on 16 vCPUs (AMD EPYC 9755).", "r²SCAN Fermi sheets at 0 K, with their orbits in a magnetic field, in our DFT code, 2 runs (3 atoms): 17 to 66 s each on 16 vCPUs (AMD EPYC, Intel Xeon).", "PBEsol Fermi sheets at 295 K, with their orbits in a magnetic field, in our DFT code, in which at least one calculation stopped for want of memory: 161 s on 16 vCPUs (Intel Xeon).", "PBEsol Fermi sheets at 295 K, with their orbits in a magnetic field, in our DFT code (3 atoms): 26 s on 16 vCPUs (AMD EPYC).", "LAK Fermi sheets at 295 K, with their orbits in a magnetic field, in our DFT code (3 atoms): 231 s on 16 vCPUs (AMD EPYC 9755).", "HSE06 Fermi sheets at 295 K, with their orbits in a magnetic field, in our DFT code, in which at least one calculation stopped for want of memory: 60 s on 16 vCPUs (Intel Xeon).", "HSE06 Fermi sheets at 295 K, with their orbits in a magnetic field, in our DFT code (3 atoms): 49 s on 16 vCPUs (AMD EPYC 9755).", "r²SCAN with spin–orbit coupling Fermi sheets at 295 K, with their orbits in a magnetic field, in our DFT code (3 atoms): 261 s on 16 vCPUs (Intel Xeon).", "r²SCAN phonons and their Hall coefficient, in our DFT code (3 atoms): 528 s on 32 vCPUs (AMD EPYC 9755).", "PBEsol relaxation of the crystal, with a search for lower electronic states, in our DFT code (3 atoms): 31 s on 32 vCPUs (AMD EPYC 9755).", "PBEsol phonons and their Hall coefficient, in our DFT code (3 atoms): 431 s on 32 vCPUs (AMD EPYC 9755).", "RPBE relaxation of the crystal, with a search for lower electronic states, in our DFT code (3 atoms): 24 s on 32 vCPUs (Intel Xeon).", "RPBE phonons and their Hall coefficient, in our DFT code (3 atoms): 348 s on 32 vCPUs (AMD EPYC).", "r²SCAN Fermi sheets at 295 K, for the sum over their triangles, in our DFT code (3 atoms): 74 s on 16 vCPUs (Intel Xeon).", "PBEsol Fermi sheets at 295 K, for the sum over their triangles, in our DFT code (3 atoms): 33 s on 16 vCPUs (AMD EPYC).", "HSE06 Fermi sheets at 295 K, for the sum over their triangles, in our DFT code (3 atoms): 45 s on 16 vCPUs (Intel Xeon)."]}